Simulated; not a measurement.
{"formula": "Sr2InTaO6", "space_group": "C2/m", "property": "vacancy", "of": {"defect": "Ta vacancy", "charge": 0}, "method": {"name": "r²SCAN supercell, relaxed in a fixed cell", "program": "dft", "known_error": "In 25 pure metals the vacancy's energy was 0.3 eV from the measured one on average and up to 1.1 eV off, and five vacancies other than O's in compounds with a gap were 0.2 to 1.1 eV too low; no alloy or metallic compound was checked, and of magnetic compounds only two oxides, whose O vacancies were 0.3 and 0.9 eV too high."}, "notes": ["It is in a supercell of 60 atoms that repeats every 10.0 Å.", "In the compound the chemical potential of Ta is at most its element's, and wherever it is lower, the vacancy costs less by as much.", "Only the neutral defect was calculated, though in a crystal with a gap a charged one may cost less.", "The values leave out spin–orbit coupling.", "The remaining notes are on the crystal's structure and ground state.", "In a wide-gap oxide of Ti, V, Nb, Ta, Mo or W, the gap in r²SCAN is typically 0 to 15% below the measured edge of absorption, by our tests."], "caution": "Some of these results are doubtful; see the notes after them.", "structure": {"cell": {"a": 9.923, "b": 5.746, "c": 5.785, "beta": 125.39}, "sites": [["Sr", "4i", 0.2495, 0, 0.7412], ["In", "2a", 0, 0, 0], ["Ta", "2d", 0, 0.5, 0.5], ["O", "4i", 0.261, 0, 0.1848], ["O", "8j", 0.0415, 0.2585, 0.3029]], "relaxed_in": "r²SCAN", "starting_structure": "a calculated one from the Materials Project"}, "values": {"formation_energy_with_its_atom_put_in_its_element_eV": 17.09, "the_same_with_no_atom_moved_eV": 19.89, "element_as": "bcc Ta (space group Im-3m)", "change_of_net_moment_muB": 1.0}, "ground_state": {"method": "r²SCAN", "program": "dft", "energy_above_hull_meV_per_atom": 0, "magnetic_order": "none"}, "notes_on_the_results": {"notes": ["Relaxing moves the nearest atoms: 6 O by between 0.85 Å inwards and 0.19 Å outwards. That counts only the distance from the site, and the whole move is up to 1.66 Å. The distances that shorten by 0.4 Å or more, to under 3.6 Å, are 2 Sr–Sr from 4.02 to 3.50 Å, 1 Sr–Sr from 4.15 to 3.57 Å, 1 O–Sr from 2.92 to 2.43 Å, 2 O–Sr from 3.14 to 2.55 Å, 2 O–Sr from 3.16 to 2.70 Å, 2 O–O from 2.81 to 1.36 Å and 5 more, which may include new bonds. One further Sr atom moves by 0.8 Å.", "The crystal's gap in r²SCAN is 4.68 eV, and the vacancy leaves 4.0 electrons in it, about 0.5 eV above the valence band, and 1.0 empty states in it, about 1.0 eV above the valence band, and 2.0 empty states in it, about 4.1 eV above the valence band. Further empty levels lie down to about 0.1 eV under the conduction band, and further filled levels lie up to about 0.3 eV above the valence band.", "Many real oxides, nitrides and halides trap a hole on one or two anions beside a cation's vacancy, and a functional without exact exchange tends to spread it. So such a vacancy's empty levels may lie much deeper in the gap, and nothing here shows that it is a shallow acceptor.", "One Sr lies 6.7 Å away, about as far as the supercell reaches, yet its bond to one O, which is 4.9 Å from the defect, goes from 2.63 to 2.84 Å. So the distortion may be that of the defect and its copies together, and a lone one's may differ. A learned potential (PET-OMat) gave DFT its first guess. It also pushed the atoms around this vacancy to look for other minima, and the lowest that it reached in that way led DFT to the form that counts. Such a search can miss a still lower one. Eight further starting structures for DFT had a new bond or two between the vacancy's anions, or one anion moved into the empty site. Those gave no clearly lower form. Also relaxed: the same site from a starting structure with bonded anions, 0.02 eV higher (its largest move is O's 1.54 Å, its shortest new contact is O–O at 1.36 Å and its highest filled level lies about 0.6 eV above the valence band); the same site from a starting structure with bonded anions, 0.10 eV higher (its largest move is O's 1.71 Å, its shortest new contact is O–O at 1.43 Å and its highest filled level lies about 0.8 eV above the valence band); the same site from a starting structure with an anion in the empty site, 0.14 eV higher (its largest move is O's 2.01 Å, its shortest new contact is O–O at 1.38 Å and its highest filled level lies about 0.5 eV above the valence band); the same site from a starting structure with bonded anions, 0.16 eV higher; the same site from a starting structure with bonded anions, 0.25 eV higher; the same site from a starting structure with bonded anions, 0.77 eV higher; the same site from the undistorted crystal, 1.85 eV higher."]}, "run_times": {"this_property": ["The learned potential PET-OMat, relaxations of a supercell with a vacancy (59 atoms, 1 defect position): 75 s on 16 vCPUs (AMD EPYC).", "r²SCAN relaxation in a fixed cell, 21 runs (8 k-points): from 32 s (59 atoms, 8 steps) to 2.2 min (59 atoms, spin-polarised, 14 steps) on 16 vCPUs (AMD EPYC), summing to 21 min.", "r²SCAN single point, 26 runs (59 atoms, spin-polarised): from 22 s (8 k-points) to 74 s (3×3×3 k-mesh) on 16 vCPUs (AMD EPYC), summing to 15 min.", "r²SCAN single point, 2 runs (10 atoms): 9 s (48 k-points) and 17 s (162 k-points) on 4 vCPUs (AMD EPYC).", "Together these used 10 vCPU-hours.", "Its runs, timed or not, include those on the perfect crystal, but not any shared ones behind its element's energy."]}}